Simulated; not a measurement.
{"formula": "La3PN", "space_group": "P2_1/m", "property": "relaxed structure and formation energy", "method": {"name": "r²SCAN+rVV10", "program": "dft"}, "notes": ["A learned potential took the relaxation's first steps, and DFT finished it. No distortion of lower symmetry was looked for, except any that an order of spins or orbitals brings, so the crystal may be unstable against one.", "The states at the Fermi level are averaged over about 0.1 eV.", "A label such as La1 counts that element's sites, in the structure's order.", "The formation energy is relative to double hcp La, black P (measured enthalpies usually start from red P or else from white P, which lies higher) and N₂ molecules.", "Our list of phases has no other structure of this formula, so none was compared."], "caution": "Some of these results are doubtful; see the notes after them.", "structure": {"cell": {"a": 6.816, "b": 4.091, "c": 10.839, "beta": 97.74}, "sites": [["La", "2e", 0.1616, 0.25, 0.1086], ["La", "2e", 0.2817, 0.25, 0.7682], ["La", "2e", 0.7644, 0.25, 0.5588], ["P", "2e", 0.4703, 0.25, 0.3354], ["N", "2e", 0.0206, 0.25, 0.8833]], "relaxed_in": "r²SCAN+rVV10", "before_relaxation": {"source": "a calculated one from the Alexandria database", "space_group": "P2_1/m", "cell": {"a": 6.892, "b": 4.095, "c": 10.851, "beta": 97.94}, "sites": [["La", "2e", 0.1592, 0.25, 0.1095], ["La", "2e", 0.2814, 0.25, 0.7692], ["La", "2e", 0.7539, 0.25, 0.559], ["P", "2e", 0.4723, 0.25, 0.3337], ["N", "2e", 0.0229, 0.25, 0.8836]]}}, "values": {"formation_energy_eV_per_atom": -1.278, "energy_above_hull_meV_per_atom": 102, "cohesive_energy_eV_per_atom": 5.48, "band_gap_eV": 0.0, "states_at_fermi_level_per_eV_per_atom": 0.41, "unenhanced_sommerfeld_coefficient_mJ_per_K2_per_mol_of_atoms": 0.98, "density_g_per_cm3": 5.12, "volume_Å3_per_atom": 29.95, "magnetic_order": "antiferromagnetic", "kind_of_order_is_decided_in_this_method": true, "net_moment_μB_per_formula_unit": 0.0, "dimensions_of_bonding": 3, "is_polar": false, "nearest_neighbours_Å": {"La–N": 2.31, "La–P": 2.92}, "neighbours": {"La1": "3 N (2 at 2.40 and 1 at 2.50 Å), 1 P at 3.01 Å and 9 La at 3.63 to 4.12 Å", "La2": "1 N at 2.31 Å, 2 P at 2.97 Å and 8 La at 3.88 to 4.09 Å", "La3": "3 P (2 at 2.92 and 1 at 2.93 Å) and 1 La at 3.93 Å [LaP₃, with angles of 89°]", "P": "6 La at 2.92 to 3.01 Å", "N": "4 La (1 at 2.31, 2 at 2.40 and 1 at 2.50 Å)"}, "lowest_mixture_of_other_formulas": [{"formula": "La4N3", "space_group": "R-3m", "share_of_atoms": 0.467, "formation_energy_eV_per_atom": -1.388, "structure_is_from": "OQMD"}, {"formula": "La6P5", "space_group": "C2/m", "share_of_atoms": 0.44, "formation_energy_eV_per_atom": -1.663, "structure_is_from": "Alexandria"}, {"formula": "La", "share_of_atoms": 0.093}], "energy_above_that_mixture_meV_per_atom": 102}, "notes_on_the_results": {"notes": ["The hull is built from a list of measured and predicted phases of these elements, in the same method. Most of those were relaxed by a learned potential and then loosely by DFT, which in a few left the potential's cell as it was. Unlike the crystal, the competing phases and elements weren't searched for opposed orders of spins that no one atom holds, which could lower some of them.", "Through its 1 P and 3 N, La1 shares edges with 2 La, and corners with 10 La (La–N/P–La 88 to 179°). Through its 2 P and 1 N, La2 shares an edge with 1 La, and corners with 11 La (La–N/P–La 87 to 178°). Through its 3 P, La3 shares edges with 3 La, and corners with 9 La (La–P–La 87 to 179°).", "Each spin is spread over several atoms or lies between them. The spin density's absolute value adds up to 1.05 μB per formula unit, and the moments within atomic spheres, without their signs, to 0.14. The state that counts as parallel spins has a net moment of 0.06 μB per formula unit, though part of that state's own spin density is opposed, so that its absolute value adds up to 1.10. DFT often gives a metal weak moments that the real one lacks, so this one's may not be real.", "In its magnetic order, a distortion strains the crystal by up to 0.7% and shifts atoms by up to 0.05 Å, which is averaged out in the structure that is given."], "on_the_method": {"known_error": "On compounds with a large volume per atom in our tests, it missed measured formation enthalpies by 0.06 eV per atom and volumes by 1.7% on average. Its competing phases and elements may have used any of our builds. Put on one zero, their energies agreed within 0.13 meV per atom in nine of ten, but about one magnetic run in fifty ended in another state."}}, "run_times": {"relaxation_and_ground_state": ["The learned potential PET-MAD, first guess at the structure, which DFT may not use (10 atoms): 11 s on 4 vCPUs (AMD EPYC).", "r²SCAN+rVV10 single point (10 atoms, 36 k-points, spin-polarised): 17 s on 4 vCPUs (Intel Xeon).", "r²SCAN+rVV10 single point, 14 runs: from 6 s (10 atoms, 294 k-points) to 55 s (10 atoms, 150 k-points, spin-polarised, light settings) on 16 vCPUs, summing to 7.1 min.", "r²SCAN+rVV10 relaxation, 2 runs (10 atoms): 26 s (140 k-points, spin-polarised, 7 steps) and 34 s (144 k-points, 6 steps) on 16 vCPUs.", "r²SCAN+rVV10 single point, 13 runs (spin-polarised): from 20 s (10 atoms, 48 k-points, light settings) to 3.0 min (20 atoms, 30 k-points, light settings) on 4 vCPUs (Intel Xeon), summing to 18 min.", "r²SCAN+rVV10 single point (20 atoms, 144 k-points, spin-polarised): 4.6 min on 16 vCPUs (Intel Xeon).", "r²SCAN+rVV10 relaxation, 3 runs (20 atoms, spin-polarised): from 68 s (75 k-points, 5 steps) to 5.2 min (144 k-points, 4 steps) on 16 vCPUs (Intel Xeon), summing to 8.9 min.", "r²SCAN+rVV10 single point with band energies (20 atoms, 144 k-points, bands at 238 k-points, spin-polarised): 3.6 min on 16 vCPUs (Intel Xeon).", "Together these used 7.9 vCPU-hours."]}}